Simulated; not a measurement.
{"formula": "Ba2YVO6", "space_group": "Fm-3m", "property": "phonon spectrum", "method": {"name": "harmonic phonons by finite displacements in r²SCAN", "program": "The DFT code for the forces and phonopy 4.13 for the interpolation, with our own scripts for the force constants and sums", "known_error": "In our tests of r²SCAN on insulators without moments, the highest optical frequency at Γ, without any longitudinal shift, was typically 1.3% from the measured one (91 crystals) and the entropy at 298 K 1.2% (62), with nine in ten within about 6 and 4%, but one soft polar mode was 30% too low."}, "notes": ["The force constants are from frozen waves at 6 distinct wavevectors, on a superlattice that is at least 16 Å across.", "The LO–TO splitting is from Born charges and ε∞ found by perturbation theory with r²SCAN.", "The sums over the modes are given whether or not the crystal survives to each temperature, and leave out anharmonicity and thermal expansion.", "An instability between the calculated wavevectors could be missed, as could a weak one to a uniform strain.", "The Debye temperature is that of a Debye spectrum with the same mean frequency, and can lie far from the usual one, which rests on the sound waves.", "The dispersion's lines are in the reciprocal axes of the conventional cell, and run from Γ up to the wave that doubles the primitive cell. A point with * is interpolated, which is least sure for the lowest branches, and can make a real mode imaginary. At ζ = 0 the longitudinal modes have their shift for that direction.", "The remaining notes are on the crystal's structure and ground state.", "The gap in r²SCAN is typically 20 to 30% too narrow, by our tests."], "values": {"has_imaginary_modes": false, "highest_frequency_cm-1": 775, "optical_frequencies_at_gamma_cm-1": [89, 89, 89, 110, 110, 110, 119, 119, 119, 160, 160, 160, 221, 221, 221, 341, 341, 341, 415, 415, 415, 442, 442, 496, 496, 496, 775], "frequencies_at_zone_boundary_cm-1": {"X": [71, 71, 85, 86, 86, 120, 120, 122, 124, 134, 191, 191, 222, 222, 230, 230, 237, 263, 378, 378, 382, 382, 449, 452, 457, 478, 478, 486, 654, 754], "L": [83, 83, 83, 85, 85, 97, 149, 154, 154, 173, 173, 200, 216, 216, 226, 238, 270, 270, 320, 320, 394, 394, 445, 454, 454, 464, 496, 496, 717, 751]}, "dispersion_cm-1": {"(ζ, 0, 0)": {"ζ = 0": [0, 0, 0, 89, 89, 89, 110, 110, 110, 119, 119, 138, 160, 160, 221, 221, 221, 303, 341, 341, 415, 415, 415, 442, 442, 448, 495, 495, 680, 775], "ζ = 1/2": [60, 60, 87, 87, 98, 105, 107, 131, 131, 147, 147, 178, 178, 190, 234, 240, 240, 244, 349, 349, 406, 406, 434, 441, 450, 470, 487, 487, 680, 765], "ζ = 1": [71, 71, 85, 86, 86, 120, 120, 122, 124, 134, 191, 191, 222, 222, 230, 230, 237, 263, 378, 378, 382, 382, 449, 452, 457, 478, 478, 486, 654, 754]}, "(ζ, ζ, 0)": {"ζ = 0": [0, 0, 0, 89, 89, 89, 110, 110, 110, 119, 119, 138, 160, 160, 221, 221, 221, 303, 341, 341, 415, 415, 415, 442, 442, 448, 495, 495, 680, 775], "ζ = 1/2": [70, 73, 79, 88, 98, 106, 130, 151, 152, 163, 174, 198, 205, 216, 230, 241, 255, 277, 315, 348, 390, 400, 449, 450, 455, 471, 479, 497, 697, 754], "ζ = 1": [71, 71, 85, 86, 86, 120, 120, 122, 124, 134, 191, 191, 222, 222, 230, 230, 237, 263, 378, 378, 382, 382, 449, 452, 457, 478, 478, 486, 654, 754]}, "(ζ, ζ, ζ)": {"ζ = 0": [0, 0, 0, 89, 89, 89, 110, 110, 110, 119, 119, 138, 160, 160, 221, 221, 221, 303, 341, 341, 415, 415, 415, 442, 442, 448, 495, 495, 680, 775], "ζ = 1/4*": [56, 56, 86, 100, 100, 102, 119, 124, 124, 147, 147, 152, 190, 190, 214, 250, 250, 287, 326, 326, 408, 408, 429, 444, 444, 458, 497, 497, 688, 768], "ζ = 1/2": [83, 83, 83, 85, 85, 97, 149, 154, 154, 173, 173, 200, 216, 216, 226, 238, 270, 270, 320, 320, 394, 394, 445, 454, 454, 464, 496, 496, 717, 751]}}, "density_of_states": {"bin_width_cm-1": 40, "percent_of_modes": [0, 7, 14, 10, 10, 10, 8, 1, 5, 6, 3, 13, 6, 0, 0, 0, 1, 2, 3, 1]}, "mean_frequency_cm-1": 285, "mean_frequency_by_element_cm-1": {"Ba": 97, "Y": 199, "V": 295, "O": 361}, "debye_temperature_of_the_mean_frequency_K": 548, "widest_gap_cm-1": 154, "branch_groups": [{"branches": 18, "range_cm-1": [0, 303], "kinetic_energy_percent": {"O": 45, "Ba": 33, "Y": 15}}, {"branches": 10, "range_cm-1": [309, 500], "kinetic_energy_percent": {"O": 81, "V": 16}}, {"branches": 1, "range_cm-1": [654, 717], "kinetic_energy_percent": {"O": 91}}, {"branches": 1, "range_cm-1": [749, 775], "kinetic_energy_percent": {"O": 99}}], "zero_point_energy_meV_per_atom": 53.1, "vibrational_free_energy_meV_per_atom": {"50 K": 53, "100 K": 50, "200 K": 38, "298 K": 16, "600 K": -88, "1000 K": -283}, "vibrational_entropy_J_per_K_mol_atoms": {"50 K": 2.1, "100 K": 7.3, "200 K": 17.1, "298 K": 24.8, "600 K": 40.4, "1000 K": 52.8}, "isochoric_heat_capacity_J_per_K_mol_atoms": {"50 K": 4.6, "100 K": 10.6, "200 K": 17.6, "298 K": 20.7, "600 K": 23.7, "1000 K": 24.5}, "isochoric_specific_heat_at_298_K_J_per_g_K": 0.406, "mean_on_site_force_constant_N_per_m": {"Ba": 95, "Y": 246, "V": 314, "O": 152}, "rms_displacement_along_one_axis_at_298_K_Å": {"Ba": 0.086, "Y": 0.062, "V": 0.066, "O": 0.093}, "rms_displacement_along_one_axis_at_0_K_Å": {"Ba": 0.037, "Y": 0.034, "V": 0.038, "O": 0.062}}, "structure": {"cell": {"a": 8.254}, "sites": [["Ba", "8c", 0.25, 0.25, 0.25], ["Y", "4a", 0, 0, 0], ["V", "4b", 0.5, 0.5, 0.5], ["O", "24e", 0.2708, 0, 0]], "relaxed_in": "r²SCAN", "starting_structure": "a calculated one from the Alexandria database"}, "ground_state": {"method": "r²SCAN", "program": "dft", "energy_above_hull_meV_per_atom": 99, "magnetic_order": "none"}, "notes_on_the_results": {"notes": ["The optical frequencies at Γ are without the shift of the longitudinal modes, which takes none above the highest.", "The zone's boundary is listed only where a wave doubles the cell. The softest mode there has 90% of its kinetic energy on Ba, and moves the atoms mostly across the wavevector. Ba moves furthest."]}, "run_times": {"this_property": ["r²SCAN single point (10 atoms, 256 k-points): 6 s on 4 vCPUs (AMD EPYC).", "r²SCAN single point, 24 runs: from 8 s (10 atoms, 256 k-points) to 78 s (40 atoms, 64 k-points) on 16 vCPUs (Intel Xeon), summing to 13 min.", "r²SCAN DFPT permittivity and Born charges with their ground state (10 atoms, 5×5×5 k-mesh, further k-points of its own for the field's response): 17 s on 4 vCPUs (AMD EPYC).", "phonopy, phonon spectrum and thermal properties from given force constants (10 atoms): 2 s on 4 vCPUs (AMD EPYC).", "phonopy, phonon density of states from given force constants (10 atoms): 3 s on 4 vCPUs (AMD EPYC).", "phonopy, phonon dispersion from given force constants (10 atoms): 1 s on 4 vCPUs (AMD EPYC).", "Together these used 3.6 vCPU-hours."]}}